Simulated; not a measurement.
{"formula": "CuGeTeO6", "space_group": "C2/c", "property": "band gap and magnetic moments under pressure", "method": {"name": "r²SCAN, from cells of slightly less and more volume with the shape and atoms relaxed, at 0 K", "program": "dft", "known_error": "In our tests of r²SCAN on nine mostly stiff crystals without moments, the gap's dE/d ln V was on average 1.0 eV from the measured one and its dE/dP 7 meV per GPa, though a soft crystal's error per GPa can be many times that, and those tests say nothing of a magnet's slopes."}, "notes": ["The slopes leave out spin–orbit coupling, which can change them.", "The remaining notes are on the crystal's structure and ground state.", "r²SCAN can choose the wrong magnetic order, or give one to a crystal that really has none."], "caution": "The crystal's structure or ground state is in some doubt; see the notes after the results.", "structure": {"cell": {"a": 4.943, "b": 8.72, "c": 9.038, "beta": 91.68}, "sites": [["Cu", "4a", 0, 0, 0], ["Ge", "4e", 0, 0.3608, 0.25], ["Te", "4e", 0, 0.6926, 0.25], ["O", "8f", 0.1495, 0.4781, 0.8649], ["O", "8f", 0.182, 0.21, 0.361], ["O", "8f", 0.1826, 0.1509, 0.8696]], "relaxed_in": "r²SCAN", "starting_structure": "a calculated one from the Alexandria database"}, "values": {"gap_slope_with_pressure_meV_per_GPa": -27.5, "gap_slope_with_log_volume_eV": 3.16, "least_direct_gap_slope_with_log_volume_eV": 3.0, "log_moment_slope_with_log_volume": -0.05, "hydrostatic_bulk_modulus_GPa": 115}, "ground_state": {"method": "r²SCAN", "program": "dft", "energy_above_hull_meV_per_atom": 36, "band_gap_eV": 1.16, "band_gap_with_spin_orbit_eV": 1.15, "magnetic_order": "antiferromagnetic"}, "notes_on_the_results": {"notes": ["With 2% less and more volume (steps of 0.02 in ln V), and the shape and atoms relaxed, in the same magnetic order, the pressure changes by +2.48 and −2.11 GPa, which is a bulk modulus of 115 GPa. Each 1% of volume changes a by 0.15%, b by 0.23% and c by 0.62%, and the angles too.", "The r²SCAN gap changes by −62 meV when squeezed and by +65 meV when stretched, so dE/d ln V is 3.16 eV and dE/dP is −27.5 meV per GPa.", "The least direct gap changes by −57 meV when squeezed and by +62 meV when stretched, so its dE/d ln V is 3.00 eV and its dE/dP is −26.1 meV per GPa.", "The integral of the spin density's size, which is 0.12 μB per atom, changes by +0.07% when squeezed and by −0.14% when stretched, so d ln m/d ln V is −0.05.", "The remaining notes are on the crystal's structure and ground state.", "The crystal's relaxation began in space group P-31c with 18 atoms in the primitive cell, and didn't keep that symmetry.", "Without a U, the gap in r²SCAN of a compound with moments on an open d shell can be several times too narrow."]}, "run_times": {"this_property": ["r²SCAN relaxation in a fixed cell, 7 runs (36 atoms, 96 k-points, spin-polarised): from 43 s (2 steps) to 81 s (5 steps) on 16 vCPUs (AMD EPYC), summing to 6.9 min.", "r²SCAN single point with band energies, 3 runs (36 atoms, 96 k-points, bands at 56 k-points, spin-polarised): 41 to 62 s each on 16 vCPUs (AMD EPYC), summing to 2.6 min.", "Together these used 2.5 vCPU-hours."]}}